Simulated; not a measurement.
{"series": "CdI₂-type ZnBr₂ on one layer, antiparallel, on a common lattice", "what_changes": "the lower layer", "about": "These values are gathered from the members' own records, and the series may have further members that aren't given here. A pair of members is compared in the methods that have both. The methods disagree on it if two put it in opposite orders, each by more than any stated margin, and it's otherwise too close to tell if one is within that margin. Signs are counted likewise. A percentage is null where the mean size is within the margin. Agreement between methods doesn't show that they're right.", "quantities": [{"quantity": "the size of the change in the potential's step between the two hollow stackings, in mV", "methods_and_checks": ["Plane-wave PAW DFT in VASP, for free-standing layers with static nuclei, each in its method's own structure. Any values in HSE06 or the RPA are instead single points on the r²SCAN+rVV10 structures. Each layer's type of structure is assumed, and it may never have been made in that form. r²SCAN+rVV10's steps are 10% off measured ones in bilayers and 20% in thicker stacks, for BN and dichalcogenides. It puts MoS₂'s above those of WS₂, MoSe₂ and WSe₂, where the one study of all four puts it lowest. Barriers, binding energies and gaps weren't checked against measurements, and the one wall's width that was is 51% too large. "], "members": [{"member": "CdI₂-type ZnBr₂", "note": "Its own record lists a doubt.", "r²SCAN+rVV10": 1.6, "LDA": 14.4, "HSE06-D3(BJ)": 1.8}, {"member": "GaSe", "note": "Its own record lists a doubt.", "r²SCAN+rVV10": 14.3, "LDA": 23.7, "HSE06-D3(BJ)": 12.4}, {"member": "HfSe₂", "note": "Its own record lists a doubt.", "r²SCAN+rVV10": 49.5, "LDA": 105.2, "HSE06-D3(BJ)": 40.5}, {"member": "PtSe₂", "r²SCAN+rVV10": 72.6, "LDA": 130.8, "HSE06-D3(BJ)": 64.0}, {"member": "SnSe₂", "note": "Its own record lists a doubt.", "r²SCAN+rVV10": 11.0, "LDA": 32.3, "HSE06-D3(BJ)": 9.5}, {"member": "SnS₂", "r²SCAN+rVV10": 7.8, "LDA": 29.0, "HSE06-D3(BJ)": 6.5}, {"member": "ZrSe₂", "note": "In LDA a gap is under 0.15 eV, or closed. So small a gap is rough, since the k-mesh and the smearing can move it by a few hundredths of an eV or more. Its own record lists a doubt.", "r²SCAN+rVV10": 60.2, "LDA": 122.0, "HSE06-D3(BJ)": 50.4}, {"member": "ZrS₂", "r²SCAN+rVV10": 29.5, "LDA": 76.8, "HSE06-D3(BJ)": 20.9}], "agreement": {"margin": 1.0, "all methods": {"on_each_member's_sign": {"agree": 8, "disagree": 0}, "on_each_pair's_order": {"agree": 26, "disagree": 2}}, "LDA against r²SCAN+rVV10": {"on_each_member's_sign": {"agree": 8, "disagree": 0}, "on_each_pair's_order": {"agree": 26, "disagree": 2}, "mean_difference": 36.0, "mean_absolute_difference_as_percent_of_the_mean_size": 116.7, "mean_absolute_difference_in_changes_between_members_as_percent_of_their_mean_size": 81.3}, "HSE06-D3(BJ) against r²SCAN+rVV10": {"on_each_member's_sign": {"agree": 8, "disagree": 0}, "on_each_pair's_order": {"agree": 28, "disagree": 0}, "mean_difference": -5.06, "mean_absolute_difference_as_percent_of_the_mean_size": 16.6, "mean_absolute_difference_in_changes_between_members_as_percent_of_their_mean_size": 15.3}}}, {"quantity": "the barrier to sliding out of the lower hollow, in meV per cell"}, {"quantity": "the binding energy, in meV/Å²"}, {"quantity": "the spacing in the lower hollow, in Å", "methods_and_checks": ["Plane-wave PAW DFT in VASP, for free-standing layers with static nuclei, each in its method's own structure. Any values in HSE06 or the RPA are instead single points on the r²SCAN+rVV10 structures. Each layer's type of structure is assumed, and it may never have been made in that form. r²SCAN+rVV10's steps are 10% off measured ones in bilayers and 20% in thicker stacks, for BN and dichalcogenides. It puts MoS₂'s above those of WS₂, MoSe₂ and WSe₂, where the one study of all four puts it lowest. Barriers, binding energies and gaps weren't checked against measurements, and the one wall's width that was is 51% too large. "], "members": [{"member": "CdI₂-type ZnBr₂", "note": "Its own record lists a doubt.", "r²SCAN+rVV10": 3.294, "LDA": 3.149}, {"member": "GaSe", "note": "Its own record lists a doubt.", "r²SCAN+rVV10": 3.324, "LDA": 3.15}, {"member": "HfSe₂", "note": "Its own record lists a doubt.", "r²SCAN+rVV10": 3.223, "LDA": 3.025}, {"member": "PtSe₂", "r²SCAN+rVV10": 3.245, "LDA": 3.055}, {"member": "SnSe₂", "note": "Its own record lists a doubt.", "r²SCAN+rVV10": 3.265, "LDA": 3.057}, {"member": "SnS₂", "r²SCAN+rVV10": 3.199, "LDA": 3.0}, {"member": "ZrSe₂", "note": "In LDA a gap is under 0.15 eV, or closed. So small a gap is rough, since the k-mesh and the smearing can move it by a few hundredths of an eV or more. Its own record lists a doubt.", "r²SCAN+rVV10": 3.197, "LDA": 2.995}, {"member": "ZrS₂", "r²SCAN+rVV10": 3.149, "LDA": 2.958}], "agreement": {"margin": 0.005, "all methods": {"on_each_member's_sign": {"agree": 8, "disagree": 0}, "on_each_pair's_order": {"agree": 25, "disagree": 1, "too_close_to_tell": 2}}, "LDA against r²SCAN+rVV10": {"on_each_member's_sign": {"agree": 8, "disagree": 0}, "on_each_pair's_order": {"agree": 25, "disagree": 0, "too_close_to_tell": 3}, "mean_difference": -0.188, "mean_absolute_difference_as_percent_of_the_mean_size": 5.8, "mean_absolute_difference_in_changes_between_members_as_percent_of_their_mean_size": 31.9}}}, {"quantity": "the gap in the hollow that is lower in r²SCAN+rVV10, in eV", "methods_and_checks": ["Plane-wave PAW DFT in VASP, for free-standing layers with static nuclei, each in its method's own structure. Any values in HSE06 or the RPA are instead single points on the r²SCAN+rVV10 structures. Each layer's type of structure is assumed, and it may never have been made in that form. r²SCAN+rVV10's steps are 10% off measured ones in bilayers and 20% in thicker stacks, for BN and dichalcogenides. It puts MoS₂'s above those of WS₂, MoSe₂ and WSe₂, where the one study of all four puts it lowest. Barriers, binding energies and gaps weren't checked against measurements, and the one wall's width that was is 51% too large. "], "members": [{"member": "CdI₂-type ZnBr₂", "note": "Its own record lists a doubt.", "r²SCAN+rVV10": 3.932, "LDA": 3.235, "HSE06": 4.699}, {"member": "GaSe", "note": "Its own record lists a doubt.", "r²SCAN+rVV10": 2.435, "LDA": 1.995, "HSE06": 2.928}, {"member": "HfSe₂", "note": "Its own record lists a doubt.", "r²SCAN+rVV10": 0.905, "LDA": 0.265, "HSE06": 1.252}, {"member": "PtSe₂", "r²SCAN+rVV10": 1.608, "LDA": 1.4, "HSE06": 1.958}, {"member": "SnSe₂", "note": "Its own record lists a doubt.", "r²SCAN+rVV10": 1.075, "LDA": 0.654, "HSE06": 1.444}, {"member": "SnS₂", "r²SCAN+rVV10": 1.972, "LDA": 1.498, "HSE06": 2.484}, {"member": "ZrSe₂", "note": "In LDA a gap is under 0.15 eV, or closed. So small a gap is rough, since the k-mesh and the smearing can move it by a few hundredths of an eV or more. Its own record lists a doubt.", "r²SCAN+rVV10": 0.746, "LDA": 0.167, "HSE06": 1.097}, {"member": "ZrS₂", "r²SCAN+rVV10": 1.589, "LDA": 1.013, "HSE06": 2.086}]}]}